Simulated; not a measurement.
{"formula": "C15H16O4S", "space_group": "P-1", "property": "relaxed structure and formation energy", "method": {"name": "r²SCAN+rVV10", "program": "dft", "known_error": "On molecular and organic crystals with hydrogen in our tests, none with a Hubbard U, it put 14 formation energies 0.1 eV per atom below their measured enthalpies, and made volumes 5% too small, on average. Its competing phases and elements may have used any of our builds. Put on one zero, their energies agreed within 0.13 meV per atom in nine of ten, but about one magnetic run in fifty ended in another state."}, "notes": ["The hull is built from a list of measured and predicted phases of these elements, in the same method. Most of those were relaxed by a learned potential and then loosely by DFT, which in a few left the potential's cell as it was.", "The formation energy leaves out zero-point energy, which matters with so much hydrogen.", "The cohesive energy is relative to free atoms, and not to free molecules.", "An organic compound can lie far above the hull and still keep, since its bonds change only over high barriers.", "The groups are judged by their atoms' distances, and leave out bonds to metals.", "A label such as C1 counts that element's sites, in the structure's order.", "The formation energy is relative to graphite, H₂ molecules, O₂ molecules and orthorhombic S₈.", "Our list of phases has no other structure of this formula, so none was compared.", "In a crystal of molecules, the gap in r²SCAN+rVV10 was typically 35 to 45% narrower than by G₀W₀ in our tests."], "structure": {"cell": {"a": 7.684, "b": 8.634, "c": 10.664, "alpha": 94.23, "beta": 96.93, "gamma": 108.01}, "sites": [["C", "2i", 0.0221, 0.2777, 0.0789], ["C", "2i", 0.0553, 0.5964, 0.7343], ["C", "2i", 0.0601, 0.3341, 0.2086], ["C", "2i", 0.1365, 0.7091, 0.9928], ["C", "2i", 0.1334, -0.0132, 0.3534], ["C", "2i", 0.1513, 0.2089, 0.017], ["C", "2i", 0.2105, 0.5823, 0.8087], ["C", "2i", 0.231, 0.8988, 0.4383], ["C", "2i", 0.2534, 0.6394, 0.9379], ["C", "2i", 0.2585, 0.7549, 0.3904], ["C", "2i", 0.2964, 0.961, 0.5655], ["C", "2i", 0.3464, 0.6715, 0.4688], ["C", "2i", 0.3866, 0.8796, 0.6451], ["C", "2i", 0.408, 0.7334, 0.595], ["C", "2i", 0.403, 0.0607, 0.826], ["H", "2i", 0.0248, 0.5523, 0.6338], ["H", "2i", -0.0012, 0.9028, 0.3077], ["H", "2i", 0.0767, 0.1177, -0.0636], ["H", "2i", 0.111, 0.0901, 0.4064], ["H", "2i", 0.1681, 0.7536, 0.0935], ["H", "2i", 0.2554, 0.3066, 0.9814], ["H", "2i", 0.1824, 0.3241, 0.2651], ["H", "2i", 0.2084, 0.7055, 0.2916], ["H", "2i", 0.214, 0.0331, 0.2784], ["H", "2i", 0.2264, 0.1535, 0.084], ["H", "2i", 0.2524, 0.0292, 0.8111], ["H", "2i", 0.279, 0.0751, 0.6012], ["H", "2i", 0.3654, 0.5576, 0.434], ["H", "2i", 0.3743, 0.627, 0.9942], ["H", "2i", 0.4648, 0.1755, 0.7877], ["H", "2i", 0.4535, 0.0735, 0.9273], ["O", "2i", 0.2527, 0.3773, 0.6329], ["O", "2i", 0.4554, 0.9304, 0.7693], ["O", "2i", 0.4842, 0.4598, 0.83], ["O", "2i", 0.4941, 0.6511, 0.678], ["S", "2i", 0.3586, 0.4985, 0.7363]], "relaxed_in": "r²SCAN+rVV10", "before_relaxation": {"source": "a measured one from the Crystallography Open Database", "space_group": "P-1", "cell": {"a": 7.932, "b": 8.736, "c": 10.934, "alpha": 93.79, "beta": 98.45, "gamma": 102.48}, "sites": [["C", "2i", 0.024, 0.2934, 0.0845], ["C", "2i", 0.0513, 0.5852, 0.7345], ["C", "2i", 0.0639, 0.3494, 0.2077], ["C", "2i", 0.1346, 0.6975, 0.9814], ["C", "2i", 0.1521, 0.0125, 0.3571], ["C", "2i", 0.1524, 0.2234, 0.0219], ["C", "2i", 0.2093, 0.5764, 0.8025], ["C", "2i", 0.2384, 0.911, 0.4416], ["C", "2i", 0.2525, 0.6326, 0.9263], ["C", "2i", 0.2588, 0.7652, 0.3972], ["C", "2i", 0.3, 0.9645, 0.5653], ["C", "2i", 0.3369, 0.6736, 0.4747], ["C", "2i", 0.3785, 0.8741, 0.645], ["C", "2i", 0.3933, 0.7266, 0.5972], ["C", "2i", 0.4074, 0.0547, 0.8222], ["H", "2i", 0.0227, 0.5476, 0.6508], ["H", "2i", 0.0362, 0.9553, 0.3206], ["H", "2i", 0.1063, 0.1122, 0.0013], ["H", "2i", 0.1456, 0.1069, 0.4045], ["H", "2i", 0.1632, 0.7358, 0.065], ["H", "2i", 0.1702, 0.2726, 0.9474], ["H", "2i", 0.1705, 0.3433, 0.2533], ["H", "2i", 0.2192, 0.7287, 0.3138], ["H", "2i", 0.2198, 0.0397, 0.2925], ["H", "2i", 0.262, 0.2411, 0.0773], ["H", "2i", 0.2829, 0.0422, 0.8142], ["H", "2i", 0.2884, 0.0631, 0.5956], ["H", "2i", 0.3511, 0.5762, 0.4439], ["H", "2i", 0.3592, 0.6269, 0.972], ["H", "2i", 0.4556, 0.1435, 0.7809], ["H", "2i", 0.4584, 0.0717, 0.9087], ["O", "2i", 0.2606, 0.3856, 0.6282], ["O", "2i", 0.4448, 0.9163, 0.7674], ["O", "2i", 0.4764, 0.4438, 0.8206], ["O", "2i", 0.4762, 0.6369, 0.6795], ["S", "2i", 0.3557, 0.4925, 0.7305]]}}, "values": {"formation_energy_eV_per_atom": -0.222, "energy_above_hull_meV_per_atom": 205, "cohesive_energy_eV_per_atom": 4.87, "band_gap_eV": 3.25, "gap_is_direct": true, "least_direct_gap_eV": 3.25, "density_g_per_cm3": 1.46, "volume_Å3_per_atom": 9.21, "magnetic_order": "none", "covalent_groups_of_non_metals_per_formula_unit": {"C15H16O4S": 1}, "dimensions_of_bonding": 0, "is_polar": false, "nearest_neighbours_Å": {"C–H": 1.08, "C–O": 1.35, "C–C": 1.38, "O–S": 1.43}, "neighbours": {"C1 and C8": "3 C at 1.39 to 1.50 Å", "C2, C3, C4, C9, C10, C11 and C12": "1 H at 1.08 to 1.09 Å and 2 C at 1.38 to 1.40 Å (C–C–C 119 to 121°)", "C5 and C6": "3 H at 1.09 Å and 1 C at 1.50 Å", "C7": "2 C at 1.39 Å (121° apart) and 1 S at 1.75 Å", "C13 and C14": "1 O at 1.35 to 1.40 Å and 2 C at 1.38 to 1.40 Å", "C15": "3 H at 1.09 Å and 1 O at 1.42 Å", "H1, H2, H3, H4, H5, H6, H7, H8, H9, H10, H11, H12, H13, H14, H15 and H16": "1 C at 1.08 to 1.09 Å", "O1 and O3": "1 S at 1.43 to 1.44 Å", "O2": "2 C at 1.35 and 1.42 Å (116° apart)", "O4": "1 C at 1.40 Å and 1 S at 1.62 Å (C–O–S 117°)", "S": "3 O (1 at 1.43, 1 at 1.44 and 1 at 1.62 Å, the nearest two 120° apart) and 1 C at 1.75 Å"}, "lowest_mixture_of_other_formulas": [{"formula": "C", "share_of_atoms": 0.361}, {"formula": "H2O", "space_group": "R-3", "share_of_atoms": 0.333, "formation_energy_eV_per_atom": -1.067, "structure_is_from": "the Materials Project"}, {"formula": "CH4", "space_group": "I-43m", "share_of_atoms": 0.278, "formation_energy_eV_per_atom": -0.258, "structure_is_from": "the Materials Project"}, {"formula": "S", "share_of_atoms": 0.028}], "energy_above_that_mixture_meV_per_atom": 205}, "measured": ["Measured at an unlisted temperature: a = 7.932 Å, b = 8.736 Å, c = 10.934 Å, α = 93.79°, β = 98.45° and γ = 102.48° (Ramachandran et al., Acta Crystallographica E, 2008; COD 2219263). The relaxed volume is 8.9% smaller. In the measured cell, the relaxed fractional coordinates put every atom but H within 0.24 Å of its measured place, and every H within 0.77 Å. A measured place of H is often rough, above all where it was found with X-rays, which hardly see H and put it too near the atom that it is bonded to."], "notes_on_the_results": {"notes": ["DFT reaches this structure both by itself and after a learned potential has taken the relaxation's first steps. No distortion of lower symmetry was looked for, except any that an order of spins or orbitals brings, so the crystal may be unstable against one.", "Its volume ends 9% smaller than in the measured structure from which it began. The calculation leaves out thermal and zero-point expansion.", "The strongest bonds, judged by their lengths, form separate C₁₅H₁₆O₄S groups, and the shortest contact between those is H–H at 2.19 Å. Between atoms other than H it is C–C at 3.24 Å.", "No moments survive from a start with parallel spins.", "The band gap is direct, at the zone-boundary point k = (0.5, 0, −0.5). The valence bands are as high at the zone-boundary point k = (0.5, 0, 0), to within 0.01 eV. The conduction bands are as low at a point near k = (0.33, 0.08, 0.33), to within 0.01 eV. Here k is in the reciprocal axes of the conventional cell."]}, "run_times": {"relaxation_and_ground_state": ["The learned potential PET-MAD, first guess at the structure, which DFT may not use (72 atoms): 56 s on 4 vCPUs (AMD EPYC).", "r²SCAN+rVV10 single point, 2 runs (72 atoms, spin-polarised): 11 s (12 k-points) and 19 s (18 k-points) on 16 vCPUs (AMD EPYC).", "r²SCAN+rVV10 relaxation, 5 runs (72 atoms): from 14 s (18 k-points, 2 steps) to 35 s (12 k-points, 15 steps) on 16 vCPUs (AMD EPYC), summing to 2.0 min.", "r²SCAN+rVV10 single point with band energies, 3 runs (72 atoms, 18 k-points): from 12 s (bands at 15 k-points) to 25 s (bands at 78 k-points) on 16 vCPUs (AMD EPYC), summing to 56 s.", "Together these used 59 vCPU-minutes."]}}